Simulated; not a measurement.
{"formula": "SrRhPdSn2", "space_group": "P4/nmm", "property": "orbital make-up of the electronic states", "method": {"name": "r²SCAN, with Löwdin's projections of the states", "program": "our DFT code", "known_error": "In our tests on 61 crystals, our DFT code and VASP agreed within 0.05 eV on a centre and 1 point on a share nine times in ten, but another choice of orbitals often changes a share by 10 to 60% of itself, and typically moves a centre by 0.1 eV, or by 0.3 for an early metal's d and 0.7 for a metal's p."}, "notes": ["Our DFT code projects the states on free atoms' orbitals, made orthogonal by Löwdin's method, and our own script averages over energy, so counts and shares are approximate.", "A shell's centre is the mean energy of the middle 80% of its filled states, over all its element's atoms, and its marks are the means around their 10% and 90% points. Its count includes its share of the bonds, so a formally empty shell has one too.", "Energies are from the Fermi level, and states are counted down to −12 eV, or −17 for Sn 5s and Sn 5p. A shell may have gaps between its marks, so its centre is a mean and needn't be a level. Weight in a distant band can pull a mark far out, and the centre too.", "Densities of states are of both spins, and are converged to about 5%, except beside narrow peaks and in dips. Those at the Fermi level are averaged over about 0.1 eV, so beside a steep edge they take in its tail.", "The rest of the states lies in shells that aren't named, such as most elements' outer s, or in no orbital, as between the atoms. Most metals' empty p shells aren't projected on, so their neighbours' counts and shares take in part of that weight.", "The empty d shell of Sr is projected on for the shares, and not for the counts.", "The d shell of Sr is wide enough to take in part of the neighbours' states, so its weight at the Fermi level can be too high.", "These states are calculated without spin–orbit coupling, which would split Sn 5p."], "values": {"filled_shells": {"Rh 4d": {"electrons_per_atom": 8.5, "centre_eV": -2.38, "lower_mark_eV": -3.9, "upper_mark_eV": -1.3}, "Pd 4d": {"electrons_per_atom": 9.4, "centre_eV": -3.29, "lower_mark_eV": -4.5, "upper_mark_eV": -2.0}, "Sn 5s": {"electrons_per_atom": 1.5, "centre_eV": -7.6, "lower_mark_eV": -9.4, "upper_mark_eV": -2.4}, "Sn 5p": {"electrons_per_atom": 2.9, "centre_eV": -2.91, "lower_mark_eV": -5.5, "upper_mark_eV": -0.5}}, "states_at_the_fermi_level_per_eV_per_atom": 0.39, "mean_states_per_eV_per_atom_in_ranges_from_the_fermi_level": {"−1.5 to 0 eV": 0.56, "−0.3 to 0 eV": 0.39, "0 to 0.3 eV": 0.37, "0 to 1.5 eV": 0.45}, "shares_at_the_fermi_level_percent": {"Sn 5p": 42, "Sr 4d": 18, "Rh 4d": 16, "Pd 4d": 12, "Sn 5s": 6, "the rest": 7}, "states_at_the_fermi_level_per_eV_per_atom_of_its_element": {"Sr 4d": 0.35, "Rh 4d": 0.31, "Pd 4d": 0.23, "Sn 5s": 0.054, "Sn 5p": 0.4}}, "structure": {"origin_choice": 2, "cell": {"a": 4.49, "c": 11.221}, "sites": [["Sr", "2c", 0.25, 0.25, 0.2437], ["Rh", "2a", 0.75, 0.25, 0], ["Pd", "2c", 0.25, 0.25, 0.6378], ["Sn", "2b", 0.75, 0.25, 0.5], ["Sn", "2c", 0.25, 0.25, 0.8787]], "relaxed_in": "r²SCAN", "starting_structure": "a calculated one from the Open Quantum Materials Database"}, "ground_state": {"method": "r²SCAN", "program": "our DFT code", "energy_above_hull_meV_per_atom": 0, "magnetic_order": "none"}, "notes_on_the_results": {"notes": ["Within 1.5 eV of the Fermi level the density of states, per eV and atom and averaged over about 0.1 eV, is highest (1.07) at −1.45 eV. Within 1.5 eV of the Fermi level it is lowest (0.34) at the upper end of that range."]}, "run_times": {"this_property": ["Our DFT code, r²SCAN single point with density of states, 2 runs (10 atoms, 256 k-points, 1,350-point k-mesh for the density of states): 22 to 25 s each on 16 vCPUs (AMD EPYC).", "Of these, the runs added for the analysis of the shells (methods run: r²SCAN) used 6.7 vCPU-minutes.", "Of these, the runs added for the analysis of the Fermi level (methods run: r²SCAN) used 5.9 vCPU-minutes.", "A calculation may also rest on runs that weren't added for it."]}}